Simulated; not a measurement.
{"material": "Y(0001) on Al-ended V₂AlC(0001) (211 MAX structure)", "family": "metal films on ceramics with which they would react", "design": {"metal": "Y(0001)", "substrate": "V2AlC(0001):Al"}, "interface": "Y(0001) on Al-ended V₂AlC(0001) (211 MAX structure)", "metal_structure": "hcp", "model": "A clean film on a clean face, at 0 K. It is strained to a common cell with at least six of its atoms to a layer, and never to a smaller one or a multiple of that, even where the two lattices match, so it usually meets the face at many different sites. The work of adhesion is the work to part them, or twice the metal's surface energy if that is less. The contact angle follows from it by the Young–Dupré equation.", "method": "r²SCAN+rVV10 with PAW at 450 eV, in the DFT code. The learned potential PET-MAD searched for the face's reconstruction and the film's placing, and DFT relaxed the lowest that it found, with the ceramic's lower half held and the film's outer layers rigid. There is no dipole correction. Each material's crystal and surface energy, and an insulator's band edges, were calculated once beforehand, and aren't among this design's timed runs.", "check_against_measurements": {"summary": "This method failed its check. On 45 pairs that would react, changes in the work of adhesion were 1.3 J/m² from those of liquid drops, mostly read at second hand, where 0.45 was allowed and predicting none gives 0.94. Under half of the large changes had the right sign. The drops' works were divided by 0.78, for temperature. A real drop lies on the products of its reaction, while this film lies on the unreacted crystal. The angle was not scored, and the height and any barrier are unchecked.", "properties": {}}, "known_limit": "The work to part is the strained film's, while the metal's surface energy is the unstrained one. The contact angle, the cap on the work of adhesion and any interface energy therefore mix the two, and may be biased where the strain changes the film's area by over 5%, as it does in this cell. The size of that bias wasn't calculated.", "warnings": ["This face's ending names its highest atoms, or an ionic crystal's highest cation, which needn't make up its whole outer plane."], "work_of_adhesion_J_per_m2": 2.42, "work_to_part_J_per_m2": 2.75, "work_to_part_before_sides_relax_J_per_m2": 2.94, "work_to_part_by_PET_MAD_J_per_m2": 2.47, "given_back_as_sides_relax_J_per_m2": {"film": 0.03, "ceramic": 0.15}, "contact_angle_degrees": 0, "metal_surface_energy_J_per_m2": 1.21, "ceramic_surface_energy_mean_of_both_faces_J_per_m2": 2.72, "first_layer_above_highest_ceramic_atom_angstrom": 2.48, "first_layer_to_nearest_ceramic_atom": {"Y–Al": {"least_angstrom": 2.9, "mean_angstrom": 3.01, "film_atoms": 7, "film_atoms_near_the_least": 7, "near_means_within_angstrom": 0.35}, "Y–V": {"least_angstrom": 4.82, "mean_angstrom": 4.91, "film_atoms": 7, "film_atoms_near_the_least": 7, "near_means_within_angstrom": 0.35}, "Y–C": {"least_angstrom": 5.94, "mean_angstrom": 6.03, "film_atoms": 7, "film_atoms_near_the_least": 7, "near_means_within_angstrom": 0.35}}, "in_the_top_angstrom_of_a_cell_of_the_bare_face": "1 Al", "area_angstrom2": 86.2, "film_principal_strains": [0.0284, 0.0284], "angle_as_laid_between_film_shortest_in_plane_bond_and_face_shortest_repeat_degrees": 10.9, "k_mesh": [3, 3, 1], "crystals": ["V₂AlC is indexed in P63/mmc, with a = 2.880 Å, c = 13.098 Å, as DFT relaxed it. It started from the Materials Project's entry mp-1025497, which PET-MAD relaxed first."], "structure_relaxed_by_PET_MAD": {"cell_angstrom": [[-8.64, 4.988, 0.0], [-8.64, -4.988, 0.0], [0.0, 0.0, 33.166]], "elements": ["Al", "Al", "Al", "Al", "Al", "Al", "Al", "Al", "Al", "Al", "Al", "Al", "V", "V", "V", "V", "V", "V", "V", "V", "V", "V", "V", "V", "C", "C", "C", "C", "C", "C", "C", "C", "C", "C", "C", "C", "V", "V", "V", "V", "V", "V", "V", "V", "V", "V", "V", "V", "Al", "Al", "Al", "Al", "Al", "Al", "Al", "Al", "Al", "Al", "Al", "Al", "V", "V", "V", "V", "V", "V", "V", "V", "V", "V", "V", "V", "C", "C", "C", "C", "C", "C", "C", "C", "C", "C", "C", "C", "V", "V", "V", "V", "V", "V", "V", "V", "V", "V", "V", "V", "Y", "Y", "Y", "Y", "Y", "Y", "Y", "Y", "Y", "Y", "Y", "Y", "Y", "Y", "Y", "Y", "Y", "Y", "Y", "Y", "Y", "Y", "Y", "Y", "Y", "Y", "Y", "Y"], "positions_angstrom": [[-14.484, -1.744, 16.509], [-11.602, -1.684, 16.614], [-10.015, 0.755, 16.573], [-10.087, -4.089, 16.523], [-8.512, -1.715, 16.457], [-7.197, 0.751, 16.3], [-7.081, -4.149, 16.488], [-5.729, -1.63, 16.238], [-4.404, 0.842, 16.318], [-12.903, 0.948, 16.575], [-2.95, -1.523, 16.455], [-8.698, 3.262, 16.54], [-12.967, -0.834, 14.352], [-10.073, -0.839, 14.342], [-8.652, 1.66, 14.286], [-8.625, -3.329, 14.294], [-7.201, -0.838, 14.223], [-5.767, 1.662, 14.246], [-5.748, -3.337, 14.264], [-4.317, -0.824, 14.226], [-2.875, 1.67, 14.299], [-11.517, 1.673, 14.333], [-1.442, -0.821, 14.298], [-7.204, 4.145, 14.301], [-14.398, -0.013, 13.174], [-11.521, -0.002, 13.213], [-10.087, 2.496, 13.175], [-10.076, -2.492, 13.181], [-8.655, -0.0, 13.154], [-7.212, 2.495, 13.148], [-7.198, -2.507, 13.132], [-5.762, 0.002, 13.106], [-4.317, 2.503, 13.169], [-4.313, -2.503, 13.145], [-2.871, 0.01, 13.144], [0.0, -0.002, 13.167], [-5.754, 3.332, 12.036], [-11.518, -1.652, 12.058], [-10.097, 0.824, 12.05], [-1.435, 0.836, 12.036], [-8.658, -1.668, 12.028], [-7.215, 0.837, 12.011], [-7.201, -4.174, 12.03], [-5.757, -1.677, 12.004], [-4.308, 0.844, 12.014], [-12.947, 0.812, 12.048], [-2.869, -1.673, 12.028], [-8.648, 3.326, 12.036], [-12.96, -0.831, 9.853], [-10.08, -0.831, 9.853], [-8.64, 1.663, 9.853], [-8.64, -3.325, 9.853], [-7.2, -0.831, 9.853], [-5.76, 1.663, 9.853], [-5.76, -3.325, 9.853], [-4.32, -0.831, 9.853], [-2.88, 1.663, 9.853], [-11.52, 1.663, 9.853], [-1.44, -0.831, 9.853], [-7.2, 4.157, 9.853], [-14.402, -1.661, 7.694], [-11.522, -1.661, 7.694], [-10.082, 0.833, 7.694], [-10.082, -4.155, 7.694], [-8.642, -1.661, 7.694], [-7.202, 0.833, 7.694], [-7.202, -4.155, 7.694], [-5.762, -1.661, 7.694], [-4.322, 0.833, 7.694], [-12.962, 0.833, 7.694], [-2.882, -1.661, 7.694], [-8.642, 3.327, 7.694], [-14.402, 0.002, 6.545], [-11.522, 0.002, 6.545], [-10.082, 2.496, 6.545], [-10.082, -2.492, 6.545], [-8.642, 0.002, 6.545], [-7.202, 2.496, 6.545], [-7.202, -2.492, 6.545], [-5.762, 0.002, 6.545], [-12.962, -2.492, 6.545], [-4.322, -2.492, 6.545], [-2.882, 0.002, 6.545], [-8.642, -4.986, 6.545], [-12.962, -0.829, 5.5], [-10.082, -0.829, 5.5], [-8.642, 1.665, 5.5], [-8.642, -3.323, 5.5], [-7.202, -0.829, 5.5], [-5.762, 1.665, 5.5], [-5.762, -3.323, 5.5], [-4.322, -0.829, 5.5], [-11.522, -3.323, 5.5], [-11.522, 1.665, 5.5], [-1.442, -0.829, 5.5], [-15.842, -0.829, 5.5], [-13.43, -0.62, 19.2], [-17.148, 0.1, 19.143], [-19.638, -2.776, 19.165], [-20.746, 0.865, 19.123], [-23.361, -2.126, 19.084], [-24.618, 1.616, 19.116], [-18.441, 3.707, 19.191], [-21.686, -3.436, 21.989], [-16.729, 2.255, 21.976], [-19.2, -0.59, 21.985], [-20.439, 2.961, 22.007], [-22.907, 0.116, 21.939], [-15.512, -1.312, 21.993], [-26.609, 0.843, 21.997], [-13.442, -0.593, 24.823], [-17.144, 0.12, 24.823], [-19.613, -2.731, 24.823], [-20.847, 0.832, 24.823], [-23.316, -2.018, 24.823], [-24.55, 1.545, 24.823], [-18.379, 3.682, 24.823], [-21.67, -3.444, 27.666], [-16.733, 2.257, 27.666], [-19.202, -0.593, 27.666], [-20.436, 2.97, 27.666], [-22.904, 0.12, 27.666], [-15.499, -1.306, 27.666], [-26.607, 0.832, 27.666]]}, "structure_relaxed_by_DFT": {"cell_angstrom": [[-8.64, 4.988, 0.0], [-8.64, -4.988, 0.0], [0.0, 0.0, 33.166]], "elements": ["Al", "Al", "Al", "Al", "Al", "Al", "Al", "Al", "Al", "Al", "Al", "Al", "V", "V", "V", "V", "V", "V", "V", "V", "V", "V", "V", "V", "C", "C", "C", "C", "C", "C", "C", "C", "C", "C", "C", "C", "V", "V", "V", "V", "V", "V", "V", "V", "V", "V", "V", "V", "Al", "Al", "Al", "Al", "Al", "Al", "Al", "Al", "Al", "Al", "Al", "Al", "V", "V", "V", "V", "V", "V", "V", "V", "V", "V", "V", "V", "C", "C", "C", "C", "C", "C", "C", "C", "C", "C", "C", "C", "V", "V", "V", "V", "V", "V", "V", "V", "V", "V", "V", "V", "Y", "Y", "Y", "Y", "Y", "Y", "Y", "Y", "Y", "Y", "Y", "Y", "Y", "Y", "Y", "Y", "Y", "Y", "Y", "Y", "Y", "Y", "Y", "Y", "Y", "Y", "Y", "Y"], "positions_angstrom": [[-14.536, -1.774, 16.466], [-11.656, -1.682, 16.595], [-9.979, 0.715, 16.561], [-10.095, -4.044, 16.482], [-8.451, -1.746, 16.429], [-7.196, 0.711, 16.247], [-7.018, -4.162, 16.463], [-5.7, -1.606, 16.176], [-4.46, 0.848, 16.274], [-12.862, 1.006, 16.563], [-2.948, -1.45, 16.422], [-8.73, 3.248, 16.488], [-12.978, -0.824, 14.331], [-10.069, -0.846, 14.322], [-8.644, 1.658, 14.244], [-8.621, -3.33, 14.255], [-7.198, -0.838, 14.167], [-5.771, 1.661, 14.19], [-5.747, -3.33, 14.223], [-4.316, -0.818, 14.169], [-2.886, 1.667, 14.263], [-11.507, 1.683, 14.311], [-1.442, -0.816, 14.253], [-7.208, 4.15, 14.26], [-14.397, -0.01, 13.148], [-11.518, 0.001, 13.208], [-10.082, 2.5, 13.149], [-10.077, -2.492, 13.162], [-8.659, -0.004, 13.125], [-7.214, 2.499, 13.113], [-7.194, -2.51, 13.099], [-5.761, 0.005, 13.064], [-4.317, 2.513, 13.143], [-4.302, -2.502, 13.118], [-2.867, 0.016, 13.108], [0.002, 0.0, 13.138], [-5.754, 3.337, 12.004], [-11.516, -1.645, 12.035], [-10.099, 0.827, 12.026], [-1.431, 0.844, 12.005], [-8.658, -1.667, 11.998], [-7.218, 0.839, 11.974], [-7.198, -4.171, 11.997], [-5.753, -1.676, 11.968], [-4.306, 0.852, 11.977], [-12.942, 0.815, 12.024], [-2.866, -1.669, 11.995], [-8.648, 3.33, 12.001], [-12.96, -0.831, 9.853], [-10.08, -0.831, 9.853], [-8.64, 1.663, 9.853], [-8.64, -3.325, 9.853], [-7.2, -0.831, 9.853], [-5.76, 1.663, 9.853], [-5.76, -3.325, 9.853], [-4.32, -0.831, 9.853], [-2.88, 1.663, 9.853], [-11.52, 1.663, 9.853], [-1.44, -0.831, 9.853], [-7.2, 4.157, 9.853], [-14.402, -1.661, 7.694], [-11.522, -1.661, 7.694], [-10.082, 0.833, 7.694], [-10.082, -4.155, 7.694], [-8.642, -1.661, 7.694], [-7.202, 0.833, 7.694], [-7.202, -4.155, 7.694], [-5.762, -1.661, 7.694], [-4.322, 0.833, 7.694], [-12.962, 0.833, 7.694], [-2.882, -1.661, 7.694], [-8.642, 3.327, 7.694], [-14.402, 0.002, 6.545], [-11.522, 0.002, 6.545], [-10.082, 2.496, 6.545], [-10.082, -2.492, 6.545], [-8.642, 0.002, 6.545], [-7.202, 2.496, 6.545], [-7.202, -2.492, 6.545], [-5.762, 0.002, 6.545], [-12.962, -2.492, 6.545], [-4.322, -2.492, 6.545], [-2.882, 0.002, 6.545], [-8.642, -4.986, 6.545], [-12.962, -0.829, 5.5], [-10.082, -0.829, 5.5], [-8.642, 1.665, 5.5], [-8.642, -3.323, 5.5], [-7.202, -0.829, 5.5], [-5.762, 1.665, 5.5], [-5.762, -3.323, 5.5], [-4.322, -0.829, 5.5], [-11.522, -3.323, 5.5], [-11.522, 1.665, 5.5], [-1.442, -0.829, 5.5], [-15.842, -0.829, 5.5], [-13.468, -0.594, 19.124], [-17.162, 0.094, 19.073], [-19.594, -2.766, 19.102], [-20.78, 0.882, 19.06], [-23.318, -2.12, 19.006], [-24.666, 1.597, 19.044], [-18.458, 3.643, 19.121], [-21.679, -3.438, 21.937], [-16.724, 2.236, 21.929], [-19.204, -0.583, 21.945], [-20.453, 2.961, 21.963], [-22.92, 0.113, 21.881], [-15.531, -1.319, 21.951], [-26.617, 0.823, 21.948], [-13.447, -0.596, 24.74], [-17.15, 0.117, 24.74], [-19.618, -2.734, 24.74], [-20.853, 0.829, 24.74], [-23.321, -2.021, 24.74], [-24.555, 1.542, 24.74], [-18.384, 3.68, 24.74], [-21.676, -3.446, 27.582], [-16.738, 2.255, 27.582], [-19.207, -0.596, 27.582], [-20.441, 2.967, 27.582], [-22.91, 0.117, 27.582], [-15.504, -1.308, 27.582], [-26.613, 0.829, 27.582]]}, "work_of_adhesion_is_capped": "The calculated work to part is larger than the metal's own work of cohesion, so the work of adhesion is the latter. The work to part is the interface's, and a margin of under about 0.1 J/m² doesn't settle which would break first.", "notes_on_the_results": {"warnings": ["The ceramic's top, from which the height is taken, is at its highest Al, and 0.20 Å above the bare face's. Of the atoms in its outer 1 Å, 4 of 12 Al have risen by 0.10 to 0.20 Å and 3 of 12 Al have sunk by 0.11 to 0.21 Å. The rest have kept their heights within 0.1 Å.", "By PET-MAD's energies of known phases, these two would react, by 0.07 eV an atom. This is their contact before any new phase has grown."]}, "run_times": ["search of a film's placings with PET-MAD (124 atoms): 42 s on 16 vCPUs (AMD EPYC).", "r²SCAN+rVV10 relaxation of a slab, 5 runs (28 to 124 atoms): 27 to 721 s each on 16 vCPUs (Intel Xeon)."]}